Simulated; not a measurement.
{"formula": "TaCrGaC", "space_group": "P-3m1", "property": "electric field gradients and quadrupole couplings", "method": {"name": "r²SCAN", "program": "dft", "known_error": "In our tests on 74 crystals, none a known magnet or with a U, 83 quadrupole couplings lay typically 10% from the measured ones, but small ones can be far off, and in four salts with nearly degenerate d orbitals Fe's Mössbauer splittings were mostly 1.6 to 3 times too large."}, "notes": ["The gradients are for atoms at rest. Vzz is the tensor's principal value of largest size. A coupling is the size of eQVzz/h, for the isotope's tabulated quadrupole moment Q (Stone, IAEA, INDC(NDS)-0833, 2021). A site's number counts its element's sites in the structure's order.", "Spin–orbit coupling is left out, which can move the gradients at and beside Ta. In our tests it moved some heavy elements' by next to nothing, and Bi's in Bi₂Se₃ by over half.", "The gradients are those of the magnetic state, whose order, uneven filling of the orbitals or slight distortion can give a site a gradient or an asymmetry that the structure's symmetry forbids. Where it makes a site's atoms differ, the largest is given. An NQR line leaves out the hyperfine field of that order, which would split it.", "The remaining notes are on the crystal's structure and ground state.", "r²SCAN puts the magnetic metals Cr, Fe and Co too low in energy beside many of their compounds, so one that has been made can seem unstable, most of all where that element is among its competing phases.", "r²SCAN can give a metal moments that are too large, or that the real one lacks, and can choose the wrong order."], "caution": "Some of these results are doubtful; see the notes after them.", "structure": {"cell": {"a": 3.061, "c": 13.09}, "sites": [["Ta", "2d", "1/3", "2/3", 0.0956], ["Cr", "2d", "1/3", "2/3", 0.424], ["Ga", "2d", "1/3", "2/3", 0.7354], ["C", "1a", 0, 0, 0], ["C", "1b", 0, 0, 0.5]], "relaxed_in": "r²SCAN", "starting_structure": "a calculated one from the Open Quantum Materials Database"}, "values": {"sites": {"Ta": {"Vzz_1e21_V_per_m2": 6.19, "asymmetry": 0.0, "isotope": "181Ta", "quadrupole_coupling_size_MHz": 474, "highest_NQR_line_MHz": 102}, "Cr": {"Vzz_1e21_V_per_m2": 0.95, "asymmetry": 0.0, "isotope": "53Cr", "quadrupole_coupling_size_MHz": 3.45, "highest_NQR_line_MHz": 1.73}, "Ga": {"Vzz_1e21_V_per_m2": -13.9, "asymmetry": 0.0, "Vzz_axis": "along c", "isotope": "69Ga", "quadrupole_coupling_size_MHz": 57.6, "highest_NQR_line_MHz": 28.8}, "C1": {"Vzz_1e21_V_per_m2": 0.43, "asymmetry": 0.0}, "C2": {"Vzz_1e21_V_per_m2": 0.19, "asymmetry": 0.0}}}, "ground_state": {"method": "r²SCAN", "program": "dft", "energy_above_hull_meV_per_atom": 81, "magnetic_order": "antiferromagnetic"}, "notes_on_the_results": {"notes": ["By Löwdin's projections, Ga's p orbital along the axis of Vzz holds 1.01 electrons, and the two across it 0.64 each on average. These counts move charge from anions to cations, so they compare only between sites with like neighbours, and to about 0.03 electron. In our tests such counts followed large changes of a gradient, but not always those of about 10%.", "At Ta, Cr, C1 and C2, a coarser mesh of k-points may change the gradient by up to a quarter, or by 0.04 × 10²¹ V/m² where it is small."]}, "run_times": {"this_property": ["r²SCAN single point with electric field gradients, 2 runs (8 atoms, spin-polarised): 61 s (1,764 k-points) and 79 s (4,500 k-points) on 16 vCPUs (AMD EPYC).", "r²SCAN single point (8 atoms, 972 k-points, spin-polarised): 31 s on 16 vCPUs (AMD EPYC).", "Together these used 46 vCPU-minutes."]}}